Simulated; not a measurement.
{"formula": "AuSbBr4", "space_group": "C2/c", "property": "Mössbauer parameters", "of": {"nucleus": "121Sb"}, "method": {"name": "r²SCAN+rVV10", "program": "dft", "known_error": "In our tests its isomer shifts missed 16 measured ones by 0.5 mm/s on average, and its quadrupole couplings missed 83 measured ones of various elements, three of them Sb's, by 10% in the median."}, "notes": ["The parameters are for atoms at rest. Velocities are for the γ ray of 37.13 keV. The coupling is eQVzz, for the ground level's tabulated quadrupole moment Q of −543 mb (Stone, IAEA, INDC(NDS)-0833, 2021).", "The isomer shift is against InSb, from the density at the nucleus by a straight line that is fitted to the measured shifts of 16 sites. In our tests that line put InSb itself at +0.47 mm/s, and not at zero. How well it ranks similar crystals hasn't been tested.", "Spin–orbit coupling is left out, which can move the gradients at and beside Au and Sb. In our tests it moved some heavy elements' by next to nothing, and Bi's in Bi₂Se₃ by over half.", "The remaining notes are on the crystal's structure and ground state.", "In our tests on compounds of Rh, Ir, Pd, Pt or Au with oxygen or a halogen, the gap in r²SCAN+rVV10 was typically 30 to 50% narrower than HSE06's, which may itself be too wide.", "With spin–orbit coupling a gap in r²SCAN+rVV10 is usually too narrow, so it needn't be nearer the real one than the gap without."], "values": {"sites": {"Sb": {"isomer_shift_mm_per_s": -9.68, "quadrupole_coupling_mm_per_s": -1.11, "Vzz_1e21_V_per_m2": 2.52, "asymmetry": 0.11, "Vzz_axis": "at 32° to its shortest bond (to Br)"}}}, "structure": {"cell": {"a": 6.436, "b": 19.684, "c": 6.893, "beta": 92.14}, "sites": [["Au", "4e", 0, 0.1577, 0.25], ["Sb", "4e", 0, 0.5552, 0.25], ["Br", "8f", 0.2156, 0.3418, 0.9662], ["Br", "8f", 0.2527, 0.4538, 0.4255]], "relaxed_in": "r²SCAN+rVV10", "starting_structure": "a calculated one from the Alexandria database"}, "ground_state": {"method": "r²SCAN+rVV10", "program": "dft", "energy_above_hull_meV_per_atom": 94, "magnetic_order": "none"}, "notes_on_the_results": {"notes": ["By Löwdin's projections, Sb's valence shell holds 1.98 s and 2.14 p electrons, of which the p orbital along the axis of Vzz holds 0.70 electrons, and the two across it 0.72 each on average. These counts move charge from anions to cations, so they compare only between sites with like neighbours, and to about 0.03 electron. In our tests an imbalance of under 0.2 electron followed the gradient poorly. In a few test crystals an s electron was worth about −19 mm/s of shift, and a p electron +1."]}, "run_times": {"this_property": ["r²SCAN+rVV10 single point with electric field gradients (12 atoms, 108 k-points): 13 s on 16 vCPUs (Intel Xeon).", "r²SCAN+rVV10 single point (12 atoms, 108 k-points): 20 s on 16 vCPUs (Intel Xeon).", "Together these used 8.8 vCPU-minutes."]}}